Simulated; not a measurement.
{"formula": "CrFe2Ru", "space_group": "P4/mmm", "property": "optical response and colour of a metal", "method": {"name": "r²SCAN", "program": "dft", "known_error": "In our tests on 21 metals, its reflectance near 633 nm missed the measured one by 4 percentage points in the median, but by 19 to 28 in copper, TiN and AuAl₂, and in an earlier test by 38 in VN."}, "notes": ["The spectrum is that of independent particles, without local fields or spin–orbit coupling. The free electrons' damping isn't calculated, but taken as 0.1 eV. The transitions between bands are smeared by 0.1 eV, and their lifetimes, which would smooth peaks and dips, are left out.", "A reflectance is a flat surface's at normal incidence, and the colour is that of its mirror reflection in daylight. They and ε are means over polarisations. The film is free-standing and has that mean ε, and the sunlight is AM1.5G. The sphere is far smaller than the wavelength, and a value for a range is a mean over photon energy.", "These are the figures of the magnetic order that is given, and can change much with that order. The plasma energy and colour can be far off if the moments are false.", "The lowest plasmon is taken as the first energy at which ε₁ rises through zero with an ε₂ under 2, or under 5 if that zero is sharp. The strongest peak of energy loss can lie far higher. Over 8 eV ε₁ often grazes zero, so the plasmon can be many eV wide, and another zero could have counted. Its energy hasn't been tested against measurement.", "The remaining notes are on the crystal's structure and ground state.", "r²SCAN puts the magnetic metals Cr, Fe and Co too low in energy beside many of their compounds, so one that has been made can seem unstable, most of all where that element is among its competing phases.", "r²SCAN can give a metal moments that are too large, or that the real one lacks, and can choose the wrong order."], "caution": "The crystal's structure or ground state is in some doubt; see the notes after the results.", "structure": {"cell": {"a": 3.726, "c": 3.684}, "sites": [["Cr", "1a", 0, 0, 0], ["Fe", "2e", 0, 0.5, 0.5], ["Ru", "1c", 0.5, 0.5, 0]], "relaxed_in": "r²SCAN", "starting_structure": "a calculated one from the Alexandria database"}, "values": {"unscreened_plasma_energy_of_free_electrons_eV": 5.21, "polarisation_of_plasmon_and_onset": "none, as they are those of the mean ε", "lowest_plasmon_eV": 21.13, "interband_onset_eV": null, "reflectance_percent": {"450 nm": 65, "550 nm": 62, "633 nm": 64, "650 nm": 64}, "permittivity_at_633_nm": {"ε1": 0.89, "ε2": 40}, "interband_ε2": {"0.5 eV": 50, "0.75 eV": 32, "1 eV": 25, "1.25 eV": 29, "1.5 eV": 31, "2 eV": 38, "3 eV": 23, "5 eV": 7.7}, "colour_CIELAB": {"L*": 83, "a*": 2, "b*": -2, "C*": 2}, "sunlight_absorbed_by_an_opaque_piece_percent": 37, "daylight_through_a_10_nm_film_percent": 12, "width_of_hyperbolic_range_eV": 0.0, "absorption_of_a_small_sphere_in_water_um2_per_um3": {"400 to 700 nm": 8.3, "700 to 1350 nm": 3.9}, "mean_interband_ε2_from_800_to_2500_nm": 31}, "ground_state": {"method": "r²SCAN", "program": "dft", "energy_above_hull_meV_per_atom": 99, "magnetic_order": "ferrimagnetic"}, "notes_on_the_results": {"notes": ["The mean ε₁ first rises through zero at 1.03 eV, but with an ε₂ of 28 that is too damped to count as a plasmon. The lowest zero that is sharp, or has little loss, is the plasmon at 21.13 eV.", "Up to 8 eV, the mean ε₂ of the transitions between bands has a local peak of 42 at 1.9 eV. It is already over 1 at 0.3 eV, the lowest energy that is looked at, so no onset is given. A clear window, in which it stays under 1 just above the plasmon, is looked for only where the plasmon lies under 5 eV.", "The absorption of a small sphere of it in water has no strong, clear peak between 0.5 and 5 eV, but rises to 60 μm² per μm³ by 5 eV. The sphere's plasmon needs ε₁ near −3.5 and a small ε₂.", "From 2.09 eV to 2.29 eV, ε₁ is negative for one polarisation and positive for another, and that is the widest of several such stretches. But to count as hyperbolic it has to be larger in size than ε₂ in both, and no such range is 0.05 eV wide. Within that stretch it comes nearest at 2.23 eV, where ε is −0.70 + 34i across c and 0.70 + 33i along c.", "The remaining notes are on the crystal's structure and ground state.", "The ground state leaves out spin–orbit coupling, which is strong on Ru, and can change or remove the moments, and with them the order and any gap."]}, "run_times": {"this_property": ["r²SCAN single point with independent-particle optics (4 atoms, 3,888 k-points, 972-point k-mesh for the optics, 70 bands, k·p interpolation between the k-points, spin-polarised): 68 s on 4 vCPUs (AMD EPYC)."]}}